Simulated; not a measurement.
{"formula": "BaPt3Ge2", "space_group": "C2/m", "property": "Bader charges", "method": {"name": "r²SCAN, with Bader's analysis of the density", "program": "our DFT code", "known_error": "In our tests on over 100 crystals, our DFT code's and VASP's mean charges of an element differed by 0.01 e in the median, and by about 0.3 e at most, in perchlorates, where our DFT code's match a calculation with all the electrons."}, "notes": ["Sites are numbered by element in the order of the structure's list, and are given only where an element's atoms differ by 0.05 e or more.", "A Bader charge is not an oxidation state: in a salt it's usually smaller, and in an alloy it also counts how the atoms share the space.", "Our own script averages the atoms' charges, and gives any maximum of the density on a bond between two like atoms of a non-metal or metalloid to those atoms.", "Electrons between the atoms, as in an electride, count as an atom's unless the density has a maximum there.", "The values leave out spin–orbit coupling."], "values": {"mean_charges_e": {"Ba": 1.28, "Pt": -0.67, "Ge": 0.37}, "charges_of_unlike_sites_e": {"Pt1": -0.63, "Pt2": -0.64, "Pt3": -0.61, "Pt4": -0.79, "Pt5": -0.67, "Ge1": 0.39, "Ge2": 0.5, "Ge3": 0.21}, "mean_basin_volumes_Å3": {"Ba": 22.7, "Pt": 21.3, "Ge": 15.2}}, "structure": {"cell": {"a": 16.974, "b": 4.162, "c": 10.345, "beta": 106.02}, "sites": [["Ba", "2a", 0, 0, 0], ["Ba", "4i", 0.1552, 0, 0.7025], ["Pt", "2d", 0, 0.5, 0.5], ["Pt", "4i", 0.048, 0, 0.3384], ["Pt", "4i", 0.2208, 0, 0.3963], ["Pt", "4i", 0.3291, 0, 0.0413], ["Pt", "4i", 0.3664, 0, 0.7905], ["Ge", "4i", 0.2009, 0, 0.1264], ["Ge", "4i", 0.36, 0, 0.5486], ["Ge", "4i", 0.474, 0, 0.2346]], "relaxed_in": "r²SCAN", "starting_structure": "a calculated one from the Alexandria database"}, "ground_state": {"method": "r²SCAN", "program": "our DFT code", "energy_above_hull_meV_per_atom": 69, "magnetic_order": "none"}, "run_times": {"this_property": ["Our DFT code, r²SCAN single point with Bader charges (18 atoms, 288 k-points): 18 s on 16 vCPUs (AMD EPYC)."]}}